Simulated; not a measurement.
{"formula": "Sc6Se2S3", "space_group": "C2/m", "property": "surface energy and work function", "of": {"face": "(0 0 1)", "terminations": ["2 Se, with 3 Sc at 1.66 Å beneath it as cut", "3 Sc, with 3 S at 1.40 Å beneath it as cut"]}, "method": {"name": "r²SCAN on a slab", "program": "dft", "known_error": "In our r²SCAN tests, work functions were 0.2 eV too low on average and up to 0.7 (37 faces of 16 crystals), and five elements' mean surface energies within 21% of measurement; compounds' are untested."}, "notes": ["The surface stress is rough: in our test on one face of a metal, it went from 0.8 to 1.9 N/m with the mesh and the thickness.", "The cut breaks 16.9 Sc–Se (2.70 to 2.71 Å) bonds per nm², for the two new faces together.", "The slab's two sides differ, so its energy and stress are their means, and any pair of numbers is in the order of the terminations.", "The slab is bare and stoichiometric. A learned potential (PET-OMat) chose its cut and starting positions, from which r²SCAN relaxed it, with its middle held. A reconstruction may have been missed, and no other thickness was tried."], "values": {"mean_surface_energy_J_per_m2": 1.2, "work_function_eV": [5.06, 4.05], "mean_tensile_surface_stress_averaged_over_directions_N_per_m": 1.1, "outer_atoms_move_out_from_slab_middle_A": [{"Se": 0.03}, {"Sc": -0.02}]}, "structure": {"cell": {"a": 6.404, "b": 11.106, "c": 6.496, "beta": 109.42}, "sites": [["Sc", "4i", 0.2583, 0, 0.2765], ["Sc", "8j", 0.2447, 0.166, 0.732], ["Se", "4g", 0, 0.1652, 0], ["S", "2c", 0, 0, 0.5], ["S", "4h", 0, 0.3305, 0.5]], "relaxed_in": "r²SCAN", "starting_structure": "a calculated one from the Alexandria database", "slab": {"atoms": 22, "thickness_A": 12.3, "surface_cell": {"a": 6.4, "b": 6.41, "gamma": 120.0}}}, "ground_state": {"method": "r²SCAN", "program": "dft", "energy_above_hull_meV_per_atom": 53, "magnetic_order": "none"}, "notes_on_the_results": {"notes": ["Another cut of this face gives 1.1 J/m²."]}, "run_times": {"this_property": ["The learned potential PET-OMat, first guess at the structure, which DFT may not use (11 atoms): 12 s on 4 vCPUs (AMD EPYC).", "The learned potential PET-OMat, screening and relaxations of candidate slabs, 3 runs (at most 112 atoms): from 29 s (1 face) to 3.3 min (17 faces) on 16 vCPUs (AMD EPYC), summing to 4.4 min.", "r²SCAN relaxation in a fixed cell, 4 runs (cell with vacuum): from 26 s (22 atoms, 36 k-points, 4 steps) to 61 s (44 atoms, 20 k-points, 5 steps) on 16 vCPUs (AMD EPYC), summing to 2.8 min.", "r²SCAN single point, 7 runs: from 16 s (11 atoms, 891 k-points) to 75 s (44 atoms, 42 k-points, cell with vacuum) on 16 vCPUs, summing to 4.3 min.", "Together these used 3.1 vCPU-hours.", "These runs were for 4 cuts of its faces together."]}}